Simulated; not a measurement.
{"formula": "Sr2CuAgP2", "space_group": "P-6m2", "property": "orbital make-up of the electronic states", "method": {"name": "r²SCAN, with Löwdin's projections of the states", "program": "our DFT code", "known_error": "In our tests on 61 crystals, our DFT code and VASP agreed within 0.05 eV on a centre and 1 point on a share nine times in ten, but another choice of orbitals often changes a share by 10 to 60% of itself, and typically moves a centre by 0.1 eV, or by 0.3 for an early metal's d and 0.7 for a metal's p."}, "notes": ["Our DFT code projects the states on free atoms' orbitals, made orthogonal by Löwdin's method, and our own script averages over energy, so counts and shares are approximate.", "A shell's centre is the mean energy of the middle 80% of its filled states, over all its element's atoms, and its marks are the means around their 10% and 90% points. Its count includes its share of the bonds, so a formally empty shell has one too.", "Energies are from the valence-band top, and states are counted down to −12 eV, or −17 for P 3p. A shell may have gaps between its marks, so its centre is a mean and needn't be a level. Weight in a distant band can pull a mark far out, and the centre too.", "The shares of the highest filled and the lowest empty state are means over any states that are degenerate with them. Those within 0.3 eV can differ, since a flatter band nearby can outweigh that state.", "The rest of the states lies in shells that aren't named, such as most elements' outer s, or in no orbital, as between the atoms. Most metals' empty p shells aren't projected on, so their neighbours' counts and shares take in part of that weight.", "The empty d shell of Sr is projected on for the shares, and not for the counts.", "The d shell of Sr is wide enough to take in part of the neighbours' states, so its weight in the filled states can be too high."], "caution": "The crystal's structure or ground state is in some doubt; see the notes after the results.", "values": {"filled_shells": {"Cu 3d": {"electrons_per_atom": 9.8, "centre_eV": -3.45, "lower_mark_eV": -4.3, "upper_mark_eV": -2.4}, "Ag 4d": {"electrons_per_atom": 9.8, "centre_eV": -5.85, "lower_mark_eV": -6.5, "upper_mark_eV": -4.3}, "P 3p": {"electrons_per_atom": 4.7, "centre_eV": -3.17, "lower_mark_eV": -5.8, "upper_mark_eV": -1.6}}, "shares_within_0.3_eV_of_the_valence_band_top_percent": {"P 3p": 64, "Ag 4d": 15, "Sr 4d": 11, "Cu 3d": 4, "the rest": 6}, "shares_within_0.3_eV_of_the_conduction_band_bottom_percent": {"Sr 4d": 72, "P 3p": 6, "Cu 3d": 1, "Ag 4d": 1, "the rest": 21}, "shares_of_the_highest_filled_state_percent": {"P 3p": 71, "Ag 4d": 14, "Cu 3d": 5, "Sr 4d": 4, "the rest": 6}, "shares_of_the_lowest_empty_state_percent": {"Sr 4d": 75, "P 3p": 5, "the rest": 21}}, "structure": {"cell": {"a": 4.272, "c": 8.394}, "sites": [["Sr", "2g", 0, 0, 0.247], ["Cu", "1c", "1/3", "2/3", 0], ["Ag", "1f", "2/3", "1/3", 0.5], ["P", "1d", "1/3", "2/3", 0.5], ["P", "1e", "2/3", "1/3", 0]], "relaxed_in": "r²SCAN", "starting_structure": "a calculated one from the Open Quantum Materials Database"}, "ground_state": {"method": "r²SCAN", "program": "our DFT code", "energy_above_hull_meV_per_atom": 30, "magnetic_order": "none"}, "notes_on_the_results": {"notes": ["The remaining notes are on the crystal's structure and ground state.", "In r²SCAN, a gap as narrow as this crystal's is often half the real one, or less."]}, "run_times": {"this_property": ["Our DFT code, r²SCAN single point with density of states, 2 runs (6 atoms, 256 k-points, 1,575-point k-mesh for the density of states): 38 s each on 4 vCPUs (AMD EPYC).", "Of these, the runs added for the analysis of the shells (methods run: r²SCAN) used 2.5 vCPU-minutes.", "Of these, the runs added for the analysis of the band edges (methods run: r²SCAN) used 2.5 vCPU-minutes.", "A calculation may also rest on runs that weren't added for it."]}}